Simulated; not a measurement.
{"formula": "La3AlO6", "space_group": "Cmc2_1", "property": "point defect", "of": {"defect": "interstitial H"}, "method": {"name": "HSE06 supercell at one k-point, with the atoms held where r²SCAN left them after a search in PBEsol, and corrected for its size", "program": "VASP 6.6.1, with our DFT code for the band gap and the permittivities, and pydefect 0.10.1 for the correction", "known_error": "Hydrogen's levels were 0.09 eV from measured ones on average in eight semiconductors, though in wide gaps it came out deep where a shallow state is also seen."}, "notes": ["Charges from +1 to −1 were calculated, in a supercell of 80 atoms whose images lie 10.9 Å apart. There, at one mean-value k-point, away from Γ, VASP relaxed eleven defect structures with PBEsol, and then, with r²SCAN, the best at each charge that the defect held. A relaxation stops, often at its first step in the second functional, once it is predicted to gain under 4 meV more in the first or 8 meV in the second, and that gain is counted. One that runs out of steps may have up to 50 meV left. The size correction (after Kumagai and Oba) uses a static permittivity of 16.1 to 18.8 by axis.", "Only its likeliest places were calculated, so a lower one may have been missed. Only the nearest neighbours are listed, so longer bonds may be left out.", "The remaining notes are on the crystal's structure and ground state.", "The gap in r²SCAN is typically 20 to 30% too narrow, by our tests."], "caution": "Some of these results are doubtful; see the notes after them.", "values": {"host_band_gap_eV": 5.8, "stable_charges": [1, -1], "transition_levels": [{"charges": "+1/-1", "above_valence_band_eV": 3.74, "below_conduction_band_eV": 2.06}]}, "structure": {"cell": {"a": 9.367, "b": 11.782, "c": 5.637}, "sites": [["La", "4a", 0, 0.1062, 0], ["La", "8b", 0.1929, 0.3924, 0.0357], ["Al", "4a", 0, 0.307, 0.5763], ["O", "4a", 0, 0.2875, 0.2642], ["O", "4a", 0, 0.4487, 0.6876], ["O", "8b", 0.147, 0.2418, 0.726], ["O", "8b", 0.159, 0.0107, 0.2715]], "relaxed_in": "r²SCAN", "starting_structure": "a calculated one from the Materials Project"}, "ground_state": {"method": "r²SCAN", "program": "our DFT code", "energy_above_hull_meV_per_atom": 23, "magnetic_order": "none"}, "notes_on_the_results": {"notes": ["VASP then ran HSE06 on four of the defect's structures and on the perfect cell, with the atoms held. Those are the states that were stable in r²SCAN or might become so, and the hybrid hasn't tested any other charge. The valence-band top is the perfect cell's highest level, moved by r²SCAN's step from its k-point to the true top, and the gap of 5.8 eV is HSE06's by our DFT code.", "As the Fermi level rises through the gap, the defect's charge goes from +1 to −1. (+1/−1) lies 3.74 eV above the valence-band top and 2.06 eV below the conduction-band bottom. It takes more than one electron at once (negative U), and there the charge 0 lies 1.60 eV higher.", "Counting from the valence-band top, the study from r²SCAN's energies, in the same gap, has (+1/−1) at 3.60 eV.", "At a charge of +1, it has 1 O at 1.11 Å. At a charge of −1, it has 1 Al at 1.83 Å and 2 La at 2.28 to 2.43 Å.", "Much of the conduction-band bottom lies on La, whose 4f levels r²SCAN misplaces, so the defect's levels are less sure than usual. Not every starting structure settled in the search for a distortion that traps an electron at a charge of +1, so a lower state at a charge of 0 may have been missed.", "HSE06 often makes so wide a gap too narrow, by a few tenths of an eV or, in the widest, by over 2 eV, so levels may lie further from one edge or both than is given, and one just inside the true gap may be missed."]}, "run_times": {"this_property": ["Our DFT code, r²SCAN single point (20 atoms, 32 k-points): 15 s on 4 vCPUs (AMD EPYC).", "Our DFT code, HSE06 single point (20 atoms, 16 k-points): 80 s on 16 vCPUs (AMD EPYC).", "Our DFT code, r²SCAN single point with band energies (20 atoms, 54 k-points, bands at 4 k-points): 22 s on 4 vCPUs (AMD EPYC).", "Our DFT code, r²SCAN DFPT Γ-point phonons, permittivity and Born charges with their ground state (20 atoms, 32 k-points, further k-points of its own for the field's response): 48 s on 16 vCPUs (AMD EPYC).", "pydefect, finite-size charge corrections, 22 runs: 2 to 5 s each on 4 vCPUs (AMD EPYC), summing to 58 s.", "Its runs, timed or not, include those on the perfect crystal, and the semilocal search for the defect's structures."]}}